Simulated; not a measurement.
{"formula": "LaAu2Ge", "space_group": "P6_3/mmc", "property": "orbital make-up of the electronic states", "method": {"name": "r²SCAN, with Löwdin's projections of the states", "program": "our DFT code", "known_error": "In our tests on 61 crystals, our DFT code and VASP agreed within 0.05 eV on a centre and 1 point on a share nine times in ten, but another choice of orbitals often changes a share by 10 to 60% of itself, and typically moves a centre by 0.1 eV, or by 0.3 for an early metal's d and 0.7 for a metal's p."}, "notes": ["Our DFT code projects the states on free atoms' orbitals, made orthogonal by Löwdin's method, and our own script averages over energy, so counts and shares are approximate.", "A shell's centre is the mean energy of the middle 80% of its filled states, over all its element's atoms, and its marks are the means around their 10% and 90% points. Its count includes its share of the bonds, so a formally empty shell has one too.", "Energies are from the Fermi level, and states are counted down to −12 eV, or −17 for La 5d, Ge 4s and Ge 4p. A shell may have gaps between its marks, so its centre is a mean and needn't be a level. Weight in a distant band can pull a mark far out, and the centre too.", "Densities of states are of both spins, and are converged to about 5%, except beside narrow peaks and in dips. Those at the Fermi level are averaged over about 0.1 eV, so beside a steep edge they take in its tail.", "The rest of the states lies in shells that aren't named, such as most elements' outer s, or in no orbital, as between the atoms. Most metals' empty p shells aren't projected on, so their neighbours' counts and shares take in part of that weight.", "The d shell of La is wide enough to take in part of the neighbours' states, so its weight in the filled states and at the Fermi level can be too high.", "The f shell of La is empty in the free atom, so its count is mixed in from other states, and its weight in the filled states and at the Fermi level depends much on the projection.", "These states are calculated without spin–orbit coupling, which would split Au 5d."], "values": {"filled_shells": {"La 5d": {"electrons_per_atom": 2.1, "centre_eV": -2.78, "lower_mark_eV": -6.7, "upper_mark_eV": -0.2}, "La 4f": {"electrons_per_atom": 0.2, "centre_eV": -2.45, "lower_mark_eV": -5.4, "upper_mark_eV": -0.3}, "Au 5d": {"electrons_per_atom": 9.6, "centre_eV": -4.67, "lower_mark_eV": -5.7, "upper_mark_eV": -3.4}, "Ge 4s": {"electrons_per_atom": 1.6, "centre_eV": -8.1, "lower_mark_eV": -9.7, "upper_mark_eV": -2.1}, "Ge 4p": {"electrons_per_atom": 3.0, "centre_eV": -2.73, "lower_mark_eV": -6.1, "upper_mark_eV": -0.4}}, "states_at_the_fermi_level_per_eV_per_atom": 0.53, "mean_states_per_eV_per_atom_in_ranges_from_the_fermi_level": {"−1.5 to 0 eV": 0.55, "−0.3 to 0 eV": 0.57, "0 to 0.3 eV": 0.42, "0 to 1.5 eV": 0.34}, "shares_at_the_fermi_level_percent": {"La 5d": 40, "Ge 4p": 29, "Au 5d": 10, "La 4f": 3, "Ge 4s": 2, "the rest": 15}, "states_at_the_fermi_level_per_eV_per_atom_of_its_element": {"La 5d": 0.84, "La 4f": 0.071, "Au 5d": 0.11, "Ge 4s": 0.047, "Ge 4p": 0.62}}, "structure": {"cell": {"a": 4.606, "c": 9.852}, "sites": [["La", "2c", "1/3", "2/3", 0.25], ["Au", "4f", "1/3", "2/3", 0.5884], ["Ge", "2a", 0, 0, 0]], "relaxed_in": "r²SCAN", "starting_structure": "a calculated one from the Alexandria database"}, "ground_state": {"method": "r²SCAN", "program": "our DFT code", "energy_above_hull_meV_per_atom": 126, "magnetic_order": "none"}, "notes_on_the_results": {"notes": ["Within 1.5 eV of the Fermi level the density of states, per eV and atom and averaged over about 0.1 eV, is highest (0.81) at −0.50 eV. It stays above half of that from −1.23 to +0.18 eV. Within 1.5 eV of the Fermi level it is lowest (0.23) at +0.90 eV."]}, "run_times": {"this_property": ["Our DFT code, r²SCAN single point with density of states (8 atoms, 324 k-points, 2,023-point k-mesh for the density of states): 56 s on 4 vCPUs (Intel Xeon)."]}}